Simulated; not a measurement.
{"step": "Al(CH3)(Cp)* → Al(Cp)* + CH3*", "abbreviations": {"Cp": "cyclopentadienyl, C5H5"}, "face": "Al₃Ta(110)", "about": "Part of a network of reactions for the thermal atomic layer deposition of Al3Ta on itself. The slab was cut from the crystal at rev-vdW-DF2's lattice (a = 3.846, c = 8.550 Å), and is 8.1 Å thick, with its lowest 57% of atoms held and Al outermost. In rev-vdW-DF2 it had the lowest surface energy of 23 endings of 9 low-index faces that aren't polar, each in its smallest cell, at chemical potentials midway between those of the film's equilibria with its two neighbouring solids. In rev-vdW-DF2's tests of this slab with Cl, CO and an adatom, a finer k-mesh than the energies' moved an energy of adsorption by up to 0.01 eV (0.7%), a wider cell (where the site was the same) by 0.01 eV (0.6%), and more held layers by 0.04 eV (2.3%), where the percentages are of those energies' mean size.", "method": "Plane-wave PAW DFT in our DFT code. rev-vdW-DF2 made the structures and vibrations, from starts that learned potentials proposed, and r²SCAN+rVV10, optB88-vdW and RPBE are single points on those structures. optB88-vdW is close kin to rev-vdW-DF2, so their agreement shows little, and RPBE has no dispersion, so it binds large fragments too weakly. A star marks what is adsorbed. Each fragment is alone in its cell on a clean face, where a film that grows is crowded and rough. Energies are electronic, with no zero-point energy unless they say so. The slab is Al66Ta18, with its lowest 48 atoms held, in a cell of 1.40 nm² by 25 Å, with a dipole correction. Its k-mesh is 2×2 shifted for structures and 3×3 for energies, which are extrapolated from a Gaussian smearing of 0.2 eV. Each energy had a search for lower electronic states. rev-vdW-DF2's also tested for a magnet, and the other methods have spin only where it found one. Wavenumbers are with the slab held still, so by the reduced mass the stretch of a bond to one of its atoms is too low, by up to about half where that atom is much the lighter. Reactants and products are each at their lowest found, and apart, from runs that aren't among those timed here. Atoms count as bonded within 1.22 times the sum of their covalent radii plus 0.1 Å, and hollows of different stacking aren't told apart.", "search": "The learned potential PET-MAD began 18 scans and 40 guesses with the bonds half made, and refined the lowest, which it also tried at 24 other places. Another learned potential climbed from 32 copies of the lowest tops. DFT tried 2 of the lowest paths, and a lower one may exist. Moves between sites and conformers are taken to be faster than the step. One calculator jumped between all these structures, which is the likely cause of any warning on its trajectory's energy.", "known_errors": ["Against 15 barriers of small molecules on Ru, Rh, Ir and NiAl, derived from measurements (three are those of functionals that match molecular beams, one of them RPBE), the mean absolute error was 0.41 eV (46% of the mean size) in rev-vdW-DF2, 0.50 (55%) in r²SCAN+rVV10, 0.35 (39%) in optB88-vdW and 0.16 (18%) in RPBE. On average rev-vdW-DF2 put the 7 from the gas 0.56 eV (77%) too low, the 5 splittings on the surface 0.29 eV (31%) too low and the 3 recombinations 0.28 eV (22%) too high. In rev-vdW-DF2, 29 differences between them of over 0.2 eV (0.87 on average) were 58% off, and 86% had the right sign. So rev-vdW-DF2 missed our pass mark (0.2 eV and 25%, with differences under 50% off and 85% right in sign). RPBE met it. Trends between faces are barely tested. No measured case had a halogen, a precursor or a large ligand, or was on Mo or a silicide.", "In all 26 whole reactions that were checked against tabulated enthalpies (of metal halides, carbonyls and RuO₄), all four methods put the way from the gaseous precursor to the film too far uphill, by a mean 1.6 to 1.9 eV a molecule (47% to 57% of the mean size). Their spread doesn't show this error, and how it's shared among the steps is unknown.", "A random 162 steps were searched again on PET-MAD alone, about three times as hard and from another seed. In rev-vdW-DF2 its top was over 0.1 eV lower (about 14% of a typical barrier) in 24, and that much higher in 11. Only 10 of the lower ones were converged saddles that lead to the products, and those were at most 0.5 eV lower.", "As a test of the program alone, VASP made r²SCAN+rVV10 single points on the same structures for 1099 steps of smaller fragments without spin. Its barriers differed from our DFT code's by a mean 0.004 eV (0.6% of their mean size), and by at most 0.03."], "outcome": "The top is a saddle that was converged on DFT's forces, with a negative curvature along its mode. DFT relaxations from its two sides gave the structures before and after it. Those could stop at 0.05 eV/Å, so either may be a shelf and no true minimum.", "top_above_the_reactants_eV": {"r²SCAN+rVV10": 0.54, "optB88-vdW": 0.48, "RPBE": 0.48}, "reaction_energy_eV": {"rev-vdW-DF2": 0.2, "r²SCAN+rVV10": 0.35, "optB88-vdW": 0.17, "RPBE": 0.1, "range": "0.25 eV, 122% of their mean size (0.18 eV without RPBE)", "signs": "agree"}, "rates": {"about": "By transition-state theory, at kT/h over the highest in free energy of the top and the two sides, with no tunnelling, diffusion or count of equivalent paths. Where two fragments meet, a constant is per site, and is to be multiplied by both coverages. The adsorbate's atoms vibrate harmonically on a rigid slab, with imaginary modes and those under 50 cm⁻¹ raised to that, which understates the entropy of what is loosely bound.", "°C": [200, 300, 400], "forward": {"rev-vdW-DF2_zero_point_change_to_the_top_eV": -0.04, "rev-vdW-DF2_prefactor_over_the_top_at_300_°C_per_s": "4.6e+12", "log10_rate_constant_per_s": {"rev-vdW-DF2": [8.0, 8.9, 9.5], "r²SCAN+rVV10": [7.3, 8.3, 9.0], "optB88-vdW": [8.0, 8.9, 9.4], "RPBE": [7.9, 8.8, 9.4], "range": [0.7, 0.6, 0.5], "range_without_RPBE": [0.7, 0.6, 0.5]}}, "backward": {"rev-vdW-DF2_zero_point_change_to_the_top_eV": -0.02, "rev-vdW-DF2_prefactor_over_the_top_at_300_°C_per_s": "8.1e+11", "log10_rate_constant_per_s": {"rev-vdW-DF2": [9.3, 9.8, 10.1], "r²SCAN+rVV10": [10.1, 10.4, 10.6], "optB88-vdW": [8.9, 9.4, 9.8], "RPBE": [8.0, 8.7, 9.2], "range": [2.1, 1.7, 1.4], "range_without_RPBE": [1.2, 1.0, 0.8]}}}, "in_rev-vdW-DF2": {"apart": {"Al(CH3)(Cp)*": "Al to 3 Al and 1 Ta; C to 1 Al", "Al(Cp)*": "Al to 4 Al and 1 Ta", "CH3*": "C to 1 Al"}, "along_the_path": {"before": {"eV_against_the_top_on_the_structures_mesh": -0.53, "parting_Al1–C2_Å": 2.04, "bonded": "Al to 3 Al and 1 Ta; C to 1 Al"}, "top": {"eV_against_the_top_on_the_structures_mesh": 0.0, "parting_Al1–C2_Å": 3.65, "bonded": "Al to 4 Al and 1 Ta; C to 2 Al"}, "after": {"eV_against_the_top_on_the_structures_mesh": -0.3, "parting_Al1–C2_Å": 5.03, "bonded": "Al to 4 Al and 1 Ta; C to 1 Al"}}, "at_the_top": {"bonds_to_the_slab_Å": {"Al1–Al(s)": [2.51, 2.83, 2.93, 3.14], "Al1–Ta(s)": [2.6], "C2–Al(s)": [2.21, 2.26]}, "own_bonds_Å": {"Al1–C6": 2.15, "C6–C8": 1.44, "C8–C10": 1.4, "C10–C12": 1.43, "Al1–C14": 2.51, "C6–C14": 1.45, "C12–C14": 1.41}, "bader_charge_e": "not given, as its basins were doubtful", "work_function_eV": {"clean": 4.01, "with_it": 3.63}, "largest_move_of_a_slab_atom_Å": 0.54, "wavenumbers_cm-1": "76i 41 53 72 120 137 146 179 199 210 245 331 390 418 581 593 606 725 745 763 816 818 845 871 977 991 1045 1051 1098 1164 1236 1319 1359 1361 1370 1396 1438 2856 2891 3016 3087 3105 3113 3123 3134", "structure_Å": "Al1 0.00 0.00 1.21; C2 -3.24 -1.55 1.85; H3 -3.28 -0.53 2.25; H4 -4.10 -2.12 2.27; H5 -2.39 -2.09 2.33; C6 -0.35 0.84 3.16; H7 -0.36 -0.07 3.75; C8 -1.48 1.72 2.98; H9 -2.52 1.44 3.12; C10 -1.01 2.98 2.60; H11 -1.62 3.86 2.44; C12 0.42 2.93 2.55; H13 1.08 3.79 2.39; C14 0.84 1.64 2.92; H15 1.87 1.31 3.05; Ta(s) -0.55 0.42 -1.29; Al(s) 2.18 0.26 -1.03; Al(s) 0.97 -2.16 0.38; Al(s) 0.87 2.52 0.00; Al(s) -1.86 -1.81 0.08; Al(s) -4.51 -1.80 0.07"}}, "run_times": ["a search for a fragment's poses with the learned potential PET-MAD (99 atoms): 878 s on 16 vCPUs (Intel Xeon).", "a search for a step's saddles with the learned potential PET-MAD (99 atoms): 1,075 s on 16 vCPUs (Intel Xeon).", "rev-vdW-DF2 search for a saddle and its ends in our DFT code, with the learned potential PET-MAD choosing the steps, 2 runs (99 atoms): 224 to 939 s each on 16 vCPUs (AMD EPYC, Intel Xeon).", "rev-vdW-DF2 relaxation of a slab in our DFT code (84 atoms): 35 s on 16 vCPUs (AMD EPYC).", "rev-vdW-DF2 single point on a slab in our DFT code, with a search for lower electronic states, 3 runs (84 to 99 atoms): 18 to 305 s each on 16 vCPUs (AMD EPYC, Intel Xeon).", "r²SCAN+rVV10 single point on a slab in our DFT code, with a search for lower electronic states, 2 runs (84 to 99 atoms): 126 to 214 s each on 16 vCPUs (AMD EPYC, Intel Xeon).", "optB88-vdW single point on a slab in our DFT code, with a search for lower electronic states, 2 runs (84 to 99 atoms): 29 to 74 s each on 16 vCPUs (AMD EPYC).", "RPBE single point on a slab in our DFT code, with a search for lower electronic states, 2 runs (84 to 99 atoms): 28 to 79 s each on 16 vCPUs (AMD EPYC, Intel Xeon).", "searches for saddles and their ends with a learned potential, and not DFT (99 atoms): 32 s on one shared H100.", "rev-vdW-DF2 force constants of an adsorbate by finite differences in our DFT code, 3 runs (99 atoms): 473 to 1,256 s each on 16 vCPUs (AMD EPYC, Intel Xeon)."]}